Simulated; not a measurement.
{"property": "binding of a point defect to a dislocation", "host": "GaSb", "host_structure": "zinc-blende", "dislocation": "30° Shockley partial", "burgers_vector": "1/6⟨112⟩, 2.50 Å long", "line": "⟨110⟩", "glide_plane": "{111}", "core": "Sb core", "form": "glide set, with its core atoms paired along the line", "defect": "Bi in place of Sb", "series": ["Substitutes for Sb, and its vacancy, at the 30° Shockley partial (Sb core) in GaSb, by defect", "Bi in place of Sb at the dislocations of GaSb, by dislocation"], "definition": "The defect's energy in the perfect crystal less that at its best place found at the core, each over the same cell without it, so that a positive value means attraction. The defect is defined by the atoms added and removed, and may take any shape. The main value has the Fermi level at the middle of each method's own gap, and on each side the charge that HSE06 makes stable there, among those found. The cores' own bands keep their filling.", "cell": "A periodic cell of 576 atoms, 17.3 Å long along the line, has two straight dislocations of opposite sign, joined by a ribbon of intrinsic stacking fault. Each lies 21 Å from the nearest other, and the cell was strained to cancel its mean stress, except along the line. The two cores are chemically unlike, and can carry opposite charges, which shifts each one's electrostatic potential. One dislocation takes the defect.", "method": "Plane-wave PAW DFT in our DFT code, at 0 K, with no vibrations or spin–orbit coupling. Every run has a cutoff of 330 eV (the middle of its fade, and below the program's default for many elements), with our DFT code's larger frozen core for Sb, and Gaussian smearing of 0.01 eV. r²SCAN relaxed the structures, at its own lattice. The values in HSE06 and a dielectric-dependent r²SCAN hybrid (6.4% exact exchange, which is 1/ε∞ in r²SCAN) are single points on those. Each supercell's energy follows our DFT code's search for lower electronic states, magnetic ones included. The reference is a perfect supercell of 576 atoms with the same length along the line. Forces are under 0.02 eV/Å, at the k-point (¼, ¼, ¼). Charged cells have Kumagai and Oba's correction, with r²SCAN's static permittivity (a mean of 16.8), and the two cells are aligned by the potential at the atoms farthest from the cores. A charge counts only where our own test finds its carriers bound to the defect, and not spread through the cell or along a core. A carrier that only a hybrid's own relaxation would trap is missed.", "search": "At the core the learned potential PET-MAD made 64 relaxations, from unlike sites and from random leaps. At each charge of the main search another learned potential relaxed 44 starts. DFT relaxed 12 structures: the lowest of those and some sites picked for their strain or bonding, and at other charges its own lowest and some with a bond opened. The perfect crystal was searched likewise, with 3 in DFT.", "known_errors": "This kind of calculation missed its small check against measurements. In Si, r²SCAN binds neutral O 44% and neutral B 90% more strongly than measured, and neutral Au 53% more weakly, though measurements average over sites. A weaker check of sites, mostly against images of nitride alloys, passed with 9 of 10: in eight cases in GaN, AlN and diamond (four from one experiment) r²SCAN puts the solute on the observed side of the core, as its size alone would, and in GaN it picks the dislocation that gathers more Al, but not the one that gathers more Mg. Binding energies in other hosts, and the charge levels, are unchecked. In 15 repeats, a cell with 1.8 times the atoms changed r²SCAN's binding by 0.025 eV (3%) on average, and by up to 0.08 eV (20%) for a charged dopant in GaAs. In 5, a longer line changed it by 0.016 eV (1%) on average. In 29 random cases, two searches from different seeds, one twice as wide and neither with exchanges of atoms, gave main values within 0.05 eV in 25. For a vacancy and an interstitial in SiC they differed by 0.6 and 0.7 eV (19 and 66%). In 6 cases the energy at some charge differed by over 0.1 eV, so the other charges and the levels are less sure. On 67 bindings in 14 semiconductors, r²SCAN in VASP differed by 0.024 eV (2%) on average, and at most by 0.18 eV (43%), for Cu in InP. That leaves out five in which VASP ended in another spin state, and those in which it gave no value. In 58 tests of r²SCAN, PBEsol and RPBE on small cells, these settings gave forces within 0.5% of those at 600 eV with the default cores.", "doubts": ["Some of these results are doubtful; see the notes after them."], "charge": {"at_the_core": 0, "in_the_perfect_crystal": 0}, "binding_energy_eV": {"r²SCAN": 0.11, "HSE06": 0.1, "dielectric-dependent r²SCAN hybrid": 0.11}, "agreement": "All find attraction. They span 0.01 eV, or 9% of their mean size.", "by_charge": {"+2": {"r²SCAN at the core": "leaves holes in a band", "r²SCAN in the perfect crystal": "leaves holes in a band"}, "0": {"r²SCAN at the core": "3 Ga + 1 Sb at 2.70–3.02 Å, 0.0 μB", "r²SCAN in the perfect crystal": "4 Ga at 2.72 Å, 0.0 μB", "binding_eV": {"r²SCAN": 0.11, "HSE06": 0.1}}, "−2": {"r²SCAN at the core": "3 Ga at 2.67–2.71 Å, 0.0 μB, but not stable while the clean core is neutral, so the core itself may hold these carriers", "r²SCAN in the perfect crystal": "leaves electrons in a band"}}, "charge_levels": {"about": "Transitions between the charges that count, in eV above the perfect crystal's valence edge, so with no shallow, hydrogen-like ones. HSE06 has only the charges that r²SCAN makes stable, or nearly so, in or near its gap, at the core or in the crystal. The core's are given only within the window in which the clean core stays neutral, as judged by the clean array's bands and by opening a bond to trap two carriers.", "r²SCAN": {"crystal's_gap": 0.42, "in_the_perfect_crystal": "none found", "window": [0.09, 0.36], "at_the_core": "none found", "binding_eV_with_the_Fermi_level_at_the_window's_ends": [0.11, 0.11]}, "HSE06": {"crystal's_gap": 0.78, "in_the_perfect_crystal": "none found", "window": [0.1, 0.65], "at_the_core": "none found", "binding_eV_with_the_Fermi_level_at_the_window's_ends": [0.1, 0.13]}}, "by_place": {"about": "r²SCAN's binding at each unlike place that it relaxed, with the charge 0 there and in the perfect crystal. It leaves out 1 where the defect didn't hold that charge or the other dislocation changed, which may be lower.", "columns": ["x from the core's middle (Å)", "y", "the clean site's volume (% over the crystal's)", "nearest atoms", "binding (eV)"], "rows": [[-0.2, -1.2, 8.0, "3 Ga + 1 Sb at 2.70–3.02 Å", 0.11], [-0.1, -1.2, 8.7, "3 Ga + 1 Sb at 2.70–3.01 Å", 0.11], [-2.0, 2.6, 6.0, "4 Ga at 2.74–2.79 Å", 0.08], [10.6, 9.7, 0.1, "4 Ga at 2.72 Å", 0.0, "between the dislocations"], [1.2, -4.8, -4.3, "4 Ga at 2.68–2.71 Å", -0.06]]}, "structures_in_r²SCAN": {"about": "Of the main states. Atoms are given in Å from the guest, with z along the line, and at the core y normal to {111}. The crystal's nearest neighbours are 2.66 Å apart. A Löwdin charge depends on its basis, and suits only a comparison of the two places.", "clean_core": {"period_ang": 8.67, "in_8.67_ang_of_line": {"rings_of_3_4_5_or_7_atoms": {"5": 3}, "atoms_without_their_four_usual_neighbours": {"Sb bonded to 3 Ga and 1 Sb": 2}}, "shortest_and_longest_bonds_ang": {"Ga–Sb": [2.61, 2.76], "Sb–Sb": [2.93, 2.93]}, "least_and_greatest_bond_angle_deg": [92, 123]}, "at_the_core": {"ang_from_the_core's_middle": 1.2, "side": "the extra half-plane's (compressed)", "clean_site's_Voronoi_volume_percent_over_the_crystal's": 8.0, "clean_site's_neighbours": {"Ga": 3, "Sb": 1}, "electron's_potential_energy_at_the_clean_site_over_the_far_atoms'_eV": -0.37, "nearest_atoms": "3 Ga + 1 Sb at 2.70–3.02 Å", "ang_off_its_site": 0.06, "host_atoms_that_moved_over_0.3_bonds": 0, "Lowdin_charge_e": 0.25, "moment_added_to_the_cell_muB": 0.0, "atoms": ["Bi 0.00 0.00 0.00", "Ga -2.42 1.17 -0.19", "Ga 0.04 -2.67 -0.57", "Ga 2.36 1.10 -0.96", "Sb 0.08 -0.03 3.02", "Sb 3.75 0.17 1.14", "Sb 1.35 -3.57 1.50", "Sb -3.64 0.20 1.94", "Sb -3.38 0.17 -2.49", "Ga 2.45 1.08 3.25", "Sb -1.89 3.76 0.20", "Sb -2.46 -3.45 -0.43", "Ga 0.06 -2.61 3.61", "Sb 2.06 3.69 -1.51", "Sb 1.26 -3.35 -2.85", "Ga 0.71 4.54 0.58", "Ga -2.16 1.10 3.99", "Ga 3.76 -2.49 1.28", "Sb 3.54 0.17 -3.17", "Ga -3.67 -2.48 1.76"]}, "in_the_perfect_crystal": {"nearest_atoms": "4 Ga at 2.72 Å", "ang_off_its_site": 0.0, "host_atoms_that_moved_over_0.3_bonds": 0, "Lowdin_charge_e": 0.23, "moment_added_to_the_cell_muB": 0.0, "relaxation_volume_from_the_cell's_pressure_ang3": 5.8, "atoms": ["Bi 0.00 0.00 0.00", "Ga -1.28 0.91 -2.22", "Ga -1.28 0.91 2.22", "Ga 0.00 -2.72 0.00", "Ga 2.56 0.91 0.00", "Sb 0.00 0.00 4.35", "Sb 0.00 0.00 -4.35", "Sb 1.26 -3.56 2.18", "Sb 3.77 0.00 2.18", "Sb 1.26 -3.56 -2.18", "Sb -2.52 -3.56 0.00", "Sb -1.26 3.56 -2.18", "Sb -1.26 3.56 2.18", "Sb 2.51 3.56 0.00", "Sb -3.77 0.00 2.18", "Sb -3.77 0.00 -2.18", "Sb 3.77 0.00 -2.18"]}}, "notes_on_the_results": {"doubts": ["Our DFT code warned of gap_may_close in HSE06 and the dielectric-dependent r²SCAN hybrid."]}, "run_times": ["r²SCAN relaxation of the host alone in the dipole's cell, with a search for lower electronic states, in our DFT code (576 atoms): 65 s on one H100.", "a search of a defect's sites and shapes, with the learned potential PET-MAD, 2 runs (576 atoms): 150 to 328 s each on 16 vCPUs (AMD EPYC, Intel Xeon).", "r²SCAN relaxation of the defect in the dipole's cell, with a search for lower electronic states, in our DFT code, 12 runs (576 atoms): 61 to 76 s each on one H100.", "relaxations with a learned potential, and not DFT, 6 runs (576 atoms): 4 to 8 s each on one shared H100.", "r²SCAN relaxation of the host after the guest has left, in the dipole's cell, with a search for lower electronic states, in our DFT code, 2 runs (576 atoms): 61 to 63 s each on one H100.", "HSE06 single point of the defect in the dipole's cell, with a search for lower electronic states, in our DFT code, 3 runs (576 atoms): 143 to 151 s each on one H100.", "HSE06 single point of the host alone in the dipole's cell, with a search for lower electronic states, in our DFT code (576 atoms): 136 s on one H100.", "r²SCAN relaxation of carriers that the clean core traps, in the dipole's cell, with a search for lower electronic states, in our DFT code, 2 runs (576 atoms): 65 to 72 s each on one H100.", "HSE06 single point of carriers that the clean core traps, in the dipole's cell, with a search for lower electronic states, in our DFT code (576 atoms): 144 s on one H100.", "dielectric-dependent r²SCAN hybrid single point of the defect in the dipole's cell, with a search for lower electronic states, in our DFT code (576 atoms): 185 s on one H100.", "dielectric-dependent r²SCAN hybrid single point of the host alone in the dipole's cell, with a search for lower electronic states, in our DFT code (576 atoms): 178 s on one H100.", "r²SCAN relaxation of the host alone in the perfect supercell, with a search for lower electronic states, in our DFT code (576 atoms): 57 s on one H100.", "r²SCAN relaxation of the defect in the perfect supercell, with a search for lower electronic states, in our DFT code, 3 runs (576 atoms): 60 to 85 s each on one H100.", "HSE06 single point of the defect in the perfect supercell, with a search for lower electronic states, in our DFT code (576 atoms): 145 s on one H100.", "HSE06 single point of the host alone in the perfect supercell, with a search for lower electronic states, in our DFT code (576 atoms): 136 s on one H100.", "dielectric-dependent r²SCAN hybrid single point of the defect in the perfect supercell, with a search for lower electronic states, in our DFT code (576 atoms): 179 s on one H100.", "dielectric-dependent r²SCAN hybrid single point of the host alone in the perfect supercell, with a search for lower electronic states, in our DFT code (576 atoms): 161 s on one H100."]}